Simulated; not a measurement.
{"formula": "Ag3Bi4S8", "space_group": "C2/m", "property": "relaxed structure and formation energy", "method": {"name": "r²SCAN", "program": "dft", "known_error": "On compounds other than oxides and halides in our tests, it missed measured formation enthalpies by 0.06 eV per atom and volumes by 1.6% on average. Its competing phases and elements may have used any of our builds. Put on one zero, their energies agreed within 0.13 meV per atom in nine of ten, but about one magnetic run in fifty ended in another state."}, "notes": ["A learned potential took the relaxation's first steps, and DFT finished it. No distortion of lower symmetry was looked for, except any that an order of spins or orbitals brings, so the crystal may be unstable against one.", "The values with spin–orbit coupling rest on a further run, with no atom moved. All the others leave it out. In our tests on four compounds of Pb, formation energies lay 0.12 eV per atom below measured enthalpies on average without the coupling, and 0.03 below with it.", "The hull is built from a list of measured and predicted phases of these elements, in the same method. Most of those were relaxed by a learned potential and then loosely by DFT, which in a few left the potential's cell as it was.", "In our tests the cohesive energies of 22 transition metals missed by 0.4 eV per atom on average, and a compound carries its elements' errors in proportion.", "Without spin–orbit coupling, which lowers free atoms of Tl, Pb, Bi and Po, the cohesive energy is too high.", "The states at the Fermi level are averaged over about 0.1 eV.", "A label such as Ag1 counts that element's sites, in the structure's order.", "The formation energy is relative to fcc Ag, rhombohedral Bi and orthorhombic S₈.", "Our list of phases has no other structure of this formula, so none was compared."], "values": {"formation_energy_eV_per_atom": -0.25, "energy_above_hull_meV_per_atom": 80, "cohesive_energy_eV_per_atom": 3.01, "band_gap_eV": 0.0, "states_at_fermi_level_per_eV_per_atom": 0.3, "unenhanced_sommerfeld_coefficient_mJ_per_K2_per_mol_of_atoms": 0.7, "density_g_per_cm3": 6.72, "volume_Å3_per_atom": 23.32, "magnetic_order": "none", "formation_energy_with_spin_orbit_eV_per_atom": -0.169, "band_gap_with_spin_orbit_eV": 0.0, "states_at_fermi_level_with_spin_orbit_per_eV_per_atom": 0.35, "dimensions_of_bonding": 3, "is_polar": false, "nearest_neighbours_Å": {"Ag–S": 2.69, "Bi–S": 2.75}, "neighbours": {"Ag1": "6 S (2 at 2.69, 2 at 2.77 and 2 at 2.84 Å) [AgS₆ octahedron]", "Ag2": "6 S (2 at 2.75, 2 at 2.80 and 2 at 2.84 Å) [AgS₆ octahedron]", "Bi1 and Bi2": "6 S at 2.80 to 2.84 Å [BiS₆ octahedron]", "Bi3": "6 S (2 at 2.75, 2 at 2.80 and 2 at 2.84 Å) [BiS₆ octahedron]", "S1": "3 Ag (2 at 2.75 and 1 at 2.77 Å) and 3 Bi (1 at 2.83 and 2 at 2.84 Å)", "S2": "3 Bi (2 at 2.75 and 1 at 2.80 Å) and 2 Ag at 2.84 Å", "S3": "3 Ag (1 at 2.69 and 2 at 2.80 Å) and 2 Bi at 2.80 and 2.82 Å", "S4": "4 Bi (2 at 2.80, 1 at 2.83 and 1 at 2.84 Å) and 1 Ag at 2.84 Å"}, "shortest_distances_of_other_pairs_Å": {"Ag–Bi": 3.92, "Ag–Ag": 3.92, "Bi–Bi": 3.92}, "lowest_mixture_of_other_formulas": [{"formula": "AgBiS2", "space_group": "P3_121", "share_of_atoms": 0.533, "formation_energy_eV_per_atom": -0.32, "structure_is_from": "our own calculations"}, {"formula": "AgBi3S5", "space_group": "C2/m", "share_of_atoms": 0.4, "formation_energy_eV_per_atom": -0.383, "structure_is_from": "the Materials Project"}, {"formula": "AgS2", "space_group": "Pa-3", "share_of_atoms": 0.067, "formation_energy_eV_per_atom": -0.08, "structure_is_by_analogy": true}], "energy_above_that_mixture_meV_per_atom": 80}, "structure": {"cell": {"a": 11.002, "b": 11.197, "c": 7.849, "beta": 133.65}, "sites": [["Ag", "2a", 0, 0, 0], ["Ag", "4e", 0.25, 0.25, 0], ["Bi", "2b", 0, 0.5, 0], ["Bi", "2c", 0, 0, 0.5], ["Bi", "4f", 0.25, 0.25, 0.5], ["S", "4g", 0, 0.2477, 0], ["S", "4h", 0, 0.2501, 0.5], ["S", "4i", 0.2409, 0, 0.9935], ["S", "4i", 0.257, 0, 0.5004]], "relaxed_in": "r²SCAN", "before_relaxation": {"source": "a calculated one from the Alexandria database", "space_group": "C2/m", "cell": {"a": 11.043, "b": 11.241, "c": 7.909, "beta": 133.5}, "sites": [["Ag", "2a", 0, 0, 0], ["Ag", "4e", 0.25, 0.25, 0], ["Bi", "2b", 0, 0.5, 0], ["Bi", "2c", 0, 0, 0.5], ["Bi", "4f", 0.25, 0.25, 0.5], ["S", "4g", 0, 0.2469, 0], ["S", "4h", 0, 0.2501, 0.5], ["S", "4i", 0.2393, 0, 0.9916], ["S", "4i", 0.2583, 0, 0.5028]]}}, "notes_on_the_results": {"notes": ["Through its 6 S, Ag1 shares edges with 4 Ag and 6 Bi, and corners with 6 Bi. Through its 6 S, Ag2 shares edges with 2 Ag and 8 Bi, and corners with 6 Ag (Ag–S–Ag 177 to 180°). Through its 6 S, Bi1 shares edges with 4 Ag and 6 Bi, and corners with 6 Ag. Through its 6 S, Bi2 shares edges with 6 Ag and 6 Bi. Through its 6 S, Bi3 shares edges with 6 Ag and 4 Bi, and corners with 6 Bi (Bi–S–Bi 177 to 180°).", "No lower state came from starting with parallel or opposed spins."]}, "run_times": {"relaxation_and_ground_state": ["The learned potential PET-MAD, first guess at the structure, which DFT may not use (15 atoms): 15 s on 4 vCPUs (AMD EPYC).", "r²SCAN single point (15 atoms, 3×3×3 k-mesh, spin-polarised): 25 s on 4 vCPUs (Intel Xeon).", "r²SCAN single point, 13 runs: from 5 s (15 atoms, 120 k-points, light settings) to 55 s (30 atoms, 60 k-points, spin-polarised, light settings) on 16 vCPUs, summing to 3.6 min.", "r²SCAN relaxation (15 atoms, 5×5×5 k-mesh, 4 steps): 12 s on 16 vCPUs (AMD EPYC).", "r²SCAN single point with band energies (15 atoms, 5×5×5 k-mesh, bands at 168 k-points): 19 s on 16 vCPUs (AMD EPYC).", "r²SCAN single point with density of states (15 atoms, 60 k-points, 480-point k-mesh for the density of states): 16 s on 16 vCPUs (AMD EPYC).", "r²SCAN+SOC single point with density of states (15 atoms, 60 k-points, 480-point k-mesh for the density of states): 68 s on 16 vCPUs (AMD EPYC).", "Together these used 91 vCPU-minutes."]}}